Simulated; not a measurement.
{"formula": "Fr2LiAs", "space_group": "Cmcm", "property": "spin–orbit splittings at the band edges", "method": {"name": "r²SCAN with spin–orbit coupling", "program": "dft", "known_error": "In our tests on 11 semiconductors with no atom heavier than tellurium, r²SCAN's split-off energies were typically 5% under the measured ones (in Carrier and Wei, arXiv:cond-mat/0403409), while its gaps are usually too narrow, and its spin splittings have had only one test against measurement (Sakano et al., arXiv:1205.3005)."}, "notes": ["The bands, and so the gap, were made self-consistent with spin–orbit coupling, with no atom moved.", "The crystal has an inversion, which with time reversal keeps every level twofold, so no band's spins are split.", "Coordinates of k are in the reciprocal axes of the conventional cell.", "The remaining notes are on the crystal's structure and ground state.", "Nearly all the compounds of Fr from which the hull is built are copies of like elements' compounds, so a missing competing phase is likelier than usual."], "caution": "The crystal's structure or ground state is in some doubt; see the notes after the results.", "values": {"r²SCAN_gap_without_the_coupling_eV": 0.82, "r²SCAN_gap_with_the_coupling_eV": 0.84, "valence_top_at": "near k = (0, 0.46, 0.35)", "conduction_bottom_at": "Γ", "valence_spin_splitting_meV": 0, "valence_spin_splitting_coefficient_α_eV_Å": 0, "conduction_spin_splitting_meV": 0, "conduction_spin_splitting_coefficient_α_eV_Å": 0}, "structure": {"cell": {"a": 11.496, "b": 8.042, "c": 6.626}, "sites": [["Fr", "8g", 0.1678, 0.354, 0.25], ["Li", "4a", 0, 0, 0], ["As", "4c", 0, 0.772, 0.25]], "relaxed_in": "r²SCAN+rVV10", "starting_structure": "a guess, made by putting other elements into another crystal's structure, with its cell estimated from like compounds, by learned potentials and a fit to DFT's volumes"}, "ground_state": {"method": "r²SCAN+rVV10", "program": "dft", "energy_above_hull_meV_per_atom": 0, "magnetic_order": "none"}, "notes_on_the_results": {"notes": ["Without the coupling, neither edge is a threefold level that lies clear of the other bands, so no split-off energy is given.", "The remaining notes are on the crystal's structure and ground state.", "At its size, the gap in r²SCAN+rVV10 is typically 20 to 40% too narrow, by our tests, and can be under half the real one."]}, "run_times": {"this_property": ["r²SCAN single point, 2 runs (8 atoms): 18 s (36 k-points) and 35 s (144 k-points) on 4 vCPUs (Intel Xeon).", "r²SCAN single point with band energies (8 atoms, 72 k-points, bands at 84 k-points): 14 s on 16 vCPUs (Intel Xeon).", "r²SCAN single point with band energies (8 atoms, 72 k-points, bands at 4 k-points): 20 s on 4 vCPUs (Intel Xeon).", "r²SCAN+SOC single point with band energies (8 atoms, 48 k-points, with a search for the band edges over many further k-points): 4.7 min on 16 vCPUs (Intel Xeon).", "Together these used 84 vCPU-minutes."]}}